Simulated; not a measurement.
{"formula": "MnRhAu2", "space_group": "P4/mmm", "property": "Mössbauer parameters", "of": {"nucleus": "197Au"}, "method": {"name": "r²SCAN", "program": "dft", "known_error": "Those of linear gold(I) were 11 to 38% too small, and those of square-planar gold(III) up to 1.9 mm/s off, most of all where the measured one is near zero. These runs use the DFT code's usual PAW data, as the ground state did."}, "notes": ["The hyperfine field rests on the calculated magnetic order, leaves out its orbital and dipolar parts, which can be as large, and isn't given as a value. It has hardly been tested at this nucleus, and may be several times off.", "Spin–orbit coupling is left out, which can move the gradients at and beside Au. In our tests it moved some heavy elements' by next to nothing, and Bi's in Bi₂Se₃ by over half.", "The gradients are those of the magnetic state, whose order, uneven filling of the orbitals or slight distortion can give a site a gradient or an asymmetry that the structure's symmetry forbids.", "The remaining notes are on the crystal's structure and ground state.", "r²SCAN can give a metal moments that are too large, or that the real one lacks, and can choose the wrong order."], "values": {"sites": {"Au": {"isomer_shift_mm_per_s": null, "quadrupole_splitting_mm_per_s": 1.27, "Vzz_1e21_V_per_m2": 11.9, "asymmetry": 0.16, "Vzz_axis": "at right angles to c", "contact_hyperfine_field_T": null}}}, "structure": {"cell": {"a": 3.961, "c": 4.024}, "sites": [["Mn", "1a", 0, 0, 0], ["Rh", "1c", 0.5, 0.5, 0], ["Au", "2e", 0, 0.5, 0.5]], "relaxed_in": "r²SCAN", "starting_structure": "a calculated one from the Alexandria database"}, "ground_state": {"method": "r²SCAN", "program": "dft", "energy_above_hull_meV_per_atom": 13, "magnetic_order": "antiferromagnetic"}, "notes_on_the_results": {"notes": ["The parameters are for atoms at rest. Velocities are for the γ ray of 77.3 keV. The splitting has the sign of eQVzz, for the ground level's tabulated quadrupole moment Q of +547 mb (Stone, IAEA, INDC(NDS)-0833, 2021).", "At Au the isomer shift comes out as +1.92 mm/s.", "At Au the calculation gives a contact hyperfine field of zero.", "By Löwdin's projections in the DFT code, Au's d orbitals hold 9.68 electrons, and dxy + dx²−y² − (dxz + dyz)/2 − dz² is −0.02, with z along the axis of Vzz. These counts move charge from anions to cations, so they compare only between sites with like neighbours, and to about 0.03 electron. A positive imbalance makes Vzz more positive, but uneven p orbitals, which aren't counted, often outweigh it.", "The isomer shift is against a source in Pt, from the density at the nucleus by a straight line that is fitted to the measured shifts of 12 sites. It misses those by nearly a fifth of their range, so the shift isn't given as a value."]}, "run_times": {"this_property": ["r²SCAN single point with electric field gradients (8 atoms, 3,150 k-points, spin-polarised): 44 s on 16 vCPUs (Intel Xeon).", "r²SCAN single point with electric field gradients on a coarser k-mesh as a check (8 atoms, 1,440 k-points, spin-polarised): 2.8 min on 4 vCPUs (Intel Xeon).", "r²SCAN single point (8 atoms, 648 k-points, spin-polarised): 42 s on 4 vCPUs (AMD EPYC).", "Together these used 26 vCPU-minutes."]}}